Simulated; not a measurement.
{"formula": "Tl3Ce2USe6", "space_group": "C2/m", "property": "electric field gradients and quadrupole couplings", "method": {"name": "r²SCAN+rVV10", "program": "dft", "known_error": "In our tests on 74 crystals, none a known magnet or with a U, 83 quadrupole couplings lay typically 10% from the measured ones, but small ones can be far off, and in four salts with nearly degenerate d orbitals Fe's Mössbauer splittings were mostly 1.6 to 3 times too large."}, "notes": ["The gradients are for atoms at rest. Vzz is the tensor's principal value of largest size. A site's number counts its element's sites in the structure's order.", "Spin–orbit coupling is left out, which can move the gradients at and beside Tl, Ce and U. In our tests it moved some heavy elements' by next to nothing, and Bi's in Bi₂Se₃ by over half.", "We haven't compared a gradient at Tl1 and Tl2 with measurement, so the known error doesn't cover it.", "The gradients are those of the magnetic state, whose order, uneven filling of the orbitals or slight distortion can give a site a gradient or an asymmetry that the structure's symmetry forbids. Where it makes a site's atoms differ, the largest is given.", "The remaining notes are on the crystal's structure and ground state.", "r²SCAN leaves the 4f electron of trivalent Ce at the Fermi level, which can make an insulator a metal. A partly filled 4f shell has several states in r²SCAN, and a calculation can end in one that is up to 0.1 eV per atom above the lowest.", "A partly filled 5f shell has several states in r²SCAN, and a calculation can end in one that is up to 0.1 eV per atom above the lowest, with another gap and another ranking of the magnetic orders.", "The ground state's moments on uranium are the spins alone, without the orbital moments that spin–orbit coupling brings. The real moments on uranium, and their order, may be quite different, or they may vanish.", "r²SCAN puts the filled 5f levels of uranium too high and the empty ones too low, so the real gap may be much wider than r²SCAN's.", "With spin–orbit coupling a gap in r²SCAN+rVV10 is usually too narrow, so it needn't be nearer the real one than the gap without.", "r²SCAN+rVV10 can choose the wrong magnetic order, or give one to a crystal that really has none."], "caution": "The crystal's structure or ground state is in some doubt; see the notes after the results.", "values": {"sites": {"Tl1": {"Vzz_1e21_V_per_m2": -4.61, "asymmetry": 0.47}, "Tl2": {"Vzz_1e21_V_per_m2": -4.52, "asymmetry": 0.21}, "Ce": {"Vzz_1e21_V_per_m2": null}, "U": {"Vzz_1e21_V_per_m2": null}, "Se1": {"Vzz_1e21_V_per_m2": 2.86, "asymmetry": 0.04, "Vzz_axis": "at 55° to its shortest bond (to U)"}, "Se2": {"Vzz_1e21_V_per_m2": 2.74, "asymmetry": 0.08, "Vzz_axis": "at 56° to its shortest bond (to U)"}}}, "structure": {"cell": {"a": 7.455, "b": 12.909, "c": 8.052, "beta": 107.97}, "sites": [["Tl", "2a", 0, 0, 0], ["Tl", "4g", 0, 0.3326, 0], ["Ce", "4h", 0, 0.1666, 0.5], ["U", "2d", 0, 0.5, 0.5], ["Se", "4i", 0.242, 0, 0.7136], ["Se", "8j", 0.2353, 0.3354, 0.7121]], "relaxed_in": "r²SCAN+rVV10", "starting_structure": "a calculated one from the Alexandria database"}, "ground_state": {"method": "r²SCAN+rVV10", "program": "dft", "energy_above_hull_meV_per_atom": 4, "magnetic_order": "antiferromagnetic", "kind_of_order_is_decided_in_this_method": false}, "notes_on_the_results": {"notes": ["In 10²¹ V/m², Vzz comes out as +2.6 (asymmetry 0.08) at Ce and +3.85 (asymmetry 0.25) at U. That isn't given as a value, since the f shell may be partly filled, and this calculation can't be relied on for which of its orbitals are filled.", "By Löwdin's projections, Se1's p orbital along the axis of Vzz holds 1.51 electrons, and the two across it 1.55 each on average; Se2's p orbital along the axis of Vzz holds 1.51 electrons, and the two across it 1.55 each on average. These counts move charge from anions to cations, so they compare only between sites with like neighbours, and to about 0.03 electron. In our tests an imbalance of under 0.2 electron followed the gradient poorly.", "The remaining notes are on the crystal's structure and ground state.", "The magnetic order is undecided, since the states that were compared may fill their orbitals differently.", "The ground state's band edges weren't searched for again with spin–orbit coupling, so its gap with that may be too wide."]}, "run_times": {"this_property": ["r²SCAN+rVV10 single point with electric field gradients, 2 runs (24 atoms, 54 k-points, spin-polarised): 12 to 15 min each on 16 vCPUs (Intel Xeon).", "r²SCAN+rVV10 single point (24 atoms, 54 k-points, spin-polarised): 11 min on 16 vCPUs (Intel Xeon).", "Together these used 9.8 vCPU-hours."]}}